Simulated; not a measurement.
{"formula": "CsAuF4", "space_group": "Immm", "property": "electronic permittivity and Born charges", "method": {"name": "HSE06 perturbation theory, with the ions held, on the structure from r²SCAN", "program": "dft", "known_error": "In our tests of HSE06 on 19 crystals without moments, the electronic permittivity was typically 2% from the measured one, and at worst 35% too low."}, "notes": ["The indices and the reflectance, at normal incidence, hold well below the gap and above the vibrations, and the polarisability is by Clausius and Mossotti's relation. A single permittivity is a mean over directions, and the single index and the reflectance follow from the mean electronic permittivity. The principal indices are listed lowest first, and the birefringence is their spread.", "Tensors have x along a and y in the plane of a and b, and a Born tensor is that of the atom at its site's listed position, with a row for each direction of the field. An element's sites are numbered in the structure's order.", "The structure's stability wasn't tested in HSE06.", "The values leave out spin–orbit coupling.", "The remaining notes are on the crystal's structure and ground state.", "In our tests on compounds of Rh, Ir, Pd, Pt or Au with oxygen or a halogen, the gap in r²SCAN was typically 30 to 50% narrower than HSE06's, which may itself be too wide.", "With spin–orbit coupling a gap in r²SCAN is usually too narrow, so it needn't be nearer the real one than the gap without."], "structure": {"cell": {"a": 5.384, "b": 6.64, "c": 12.676}, "sites": [["Cs", "4i", 0, 0, 0.2162], ["Au", "2b", 0, 0.5, 0.5], ["Au", "2d", 0.5, 0, 0.5], ["F", "4g", 0, 0.2095, 0], ["F", "4j", 0.5, 0, 0.3472], ["F", "8l", 0, 0.2983, 0.3899]], "relaxed_in": "r²SCAN", "starting_structure": "a calculated one from the Materials Project"}, "values": {"electronic_permittivity": 2.42, "refractive_index": 1.56, "principal_refractive_indices": [1.448, 1.604, 1.612], "birefringence": 0.164, "reflectance_below_the_gap": 0.047, "electronic_polarisability_Å3_per_formula_unit": 8.7, "electronic_permittivity_tensor": [[2.1, 0, 0], [0, 2.57, 0], [0, 0, 2.6]], "born_charges_e": [{"site": "Cs", "mean": 1.41, "tensor": [[1.3, 0, 0], [0, 1.31, 0], [0, 0, 1.63]]}, {"site": "Au1", "mean": 2.31, "tensor": [[1.23, 0, 0], [0, 2.79, 0], [0, 0, 2.92]]}, {"site": "Au2", "mean": 2.22, "tensor": [[0.79, 0, 0], [0, 3.21, 0], [0, 0, 2.65]]}, {"site": "F1", "mean": -0.95, "tensor": [[-0.57, 0, 0], [0, -1.75, 0], [0, 0, -0.53]]}, {"site": "F2", "mean": -0.89, "tensor": [[-0.55, 0, 0], [0, -0.53, 0], [0, 0, -1.58]]}, {"site": "F3", "mean": -0.92, "tensor": [[-0.6, 0, 0], [0, -1.01, -0.61], [0, -0.59, -1.15]]}]}, "ground_state": {"method": "r²SCAN", "program": "dft", "energy_above_hull_meV_per_atom": 0, "magnetic_order": "none"}, "run_times": {"this_property": ["HSE06 single point (12 atoms, 16 k-points): 12 s on 16 vCPUs (AMD EPYC).", "HSE06 DFPT permittivity and Born charges with their ground state (12 atoms, 16 k-points, further k-points of its own for the field's response): 39 s on 16 vCPUs (AMD EPYC).", "Together these used 14 vCPU-minutes."]}}